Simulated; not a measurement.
{"step": "CHNC(CH3)NCH* → CHNC(CH3)NC* + H*", "face": "CoAl(110)", "about": "Part of a network of reactions for the thermal atomic layer deposition of CoAl on itself. The slab was cut from the crystal at rev-vdW-DF2's lattice (a = 2.839 Å), and is 6.2 Å thick, with its lowest 50% of atoms held and Al and Co outermost. It's the face that NiAl and RhAl have lowest in rev-vdW-DF2, and its surface energy is 5% above that of CoAl's own lowest, (210), at the middle of the film's range of chemical potentials. In rev-vdW-DF2's tests of this slab with Cl, CO and an adatom, a finer k-mesh than the energies' moved an energy of adsorption by up to 0.02 eV (0.8%), a wider cell (where the site was the same) by 0.006 eV (0.3%), and more held layers by 0.04 eV (1.9%), where the percentages are of those energies' mean size. The clean slab has no moment in rev-vdW-DF2, but r²SCAN+rVV10 has a magnetic state that is 41 meV an atom lower, which isn't used.", "method": "Plane-wave PAW DFT in our DFT code. rev-vdW-DF2 made the structures and vibrations, from starts that learned potentials proposed, and r²SCAN+rVV10, optB88-vdW and RPBE are single points on those structures. optB88-vdW is close kin to rev-vdW-DF2, so their agreement shows little, and RPBE has no dispersion, so it binds large fragments too weakly. A star marks what is adsorbed. Each fragment is alone in its cell on a clean face, where a film that grows is crowded and rough. Energies are electronic, with no zero-point energy unless they say so. The slab is Al32Co32, with its lowest 32 atoms held, in a cell of 0.91 nm² by 25 Å, with a dipole correction. Its k-mesh is 2×2 shifted for structures and 3×3 shifted for energies, which are extrapolated from a Gaussian smearing of 0.2 eV. Each energy had a search for lower electronic states. rev-vdW-DF2's also tested for a magnet, and the other methods have spin only where it found one. Wavenumbers are with the slab held still, so by the reduced mass the stretch of a bond to one of its atoms is too low, by up to about half where that atom is much the lighter. Reactants and products are each at their lowest found, and apart, from runs that aren't among those timed here. Atoms count as bonded within 1.22 times the sum of their covalent radii plus 0.1 Å, and hollows of different stacking aren't told apart.", "search": "The learned potential PET-MAD began 18 scans and 40 guesses with the bonds half made, and refined the lowest, which it also tried at 24 other places. Another learned potential climbed from 32 copies of the lowest tops. DFT tried 2 of the lowest paths, and a lower one may exist. Moves between sites and conformers are taken to be faster than the step. One calculator jumped between all these structures, which is the likely cause of any warning on its trajectory's energy.", "known_errors": ["Against 15 barriers of small molecules on Ru, Rh, Ir and NiAl, derived from measurements (three are those of functionals that match molecular beams, one of them RPBE), the mean absolute error was 0.41 eV (46% of the mean size) in rev-vdW-DF2, 0.50 (55%) in r²SCAN+rVV10, 0.35 (39%) in optB88-vdW and 0.16 (18%) in RPBE. On average rev-vdW-DF2 put the 7 from the gas 0.56 eV (77%) too low, the 5 splittings on the surface 0.29 eV (31%) too low and the 3 recombinations 0.28 eV (22%) too high. In rev-vdW-DF2, 29 differences between them of over 0.2 eV (0.87 on average) were 58% off, and 86% had the right sign. So rev-vdW-DF2 missed our pass mark (0.2 eV and 25%, with differences under 50% off and 85% right in sign). RPBE met it. Trends between faces are barely tested. No measured case had a halogen, a precursor or a large ligand, or was on Mo or a silicide.", "A random 162 steps were searched again on PET-MAD alone, about three times as hard and from another seed. In rev-vdW-DF2 its top was over 0.1 eV lower (about 14% of a typical barrier) in 24, and that much higher in 11. Only 10 of the lower ones were converged saddles that lead to the products, and those were at most 0.5 eV lower.", "As a test of the program alone, VASP made r²SCAN+rVV10 single points on the same structures for 1099 steps of smaller fragments without spin. Its barriers differed from our DFT code's by a mean 0.004 eV (0.6% of their mean size), and by at most 0.03."], "outcome": "The top is a saddle that was converged on DFT's forces, with a negative curvature along its mode. DFT relaxations from its two sides gave the structures before and after it. Those could stop at 0.05 eV/Å, so either may be a shelf and no true minimum.", "top_above_the_reactants_eV": {"rev-vdW-DF2": 0.33, "r²SCAN+rVV10": 0.39, "optB88-vdW": 0.33, "RPBE": 0.18, "range": "0.21 eV, 68% of their mean size (0.06 eV without RPBE)"}, "reaction_energy_eV": {"rev-vdW-DF2": -0.46, "r²SCAN+rVV10": -0.47, "optB88-vdW": -0.45, "RPBE": -0.74, "range": "0.29 eV, 55% of their mean size (0.02 eV without RPBE)", "signs": "agree"}, "rates": {"about": "By transition-state theory, at kT/h over the highest in free energy of the top and the two sides, with no tunnelling, diffusion or count of equivalent paths. Where two fragments meet, a constant is per site, and is to be multiplied by both coverages. The adsorbate's atoms vibrate harmonically on a rigid slab, with imaginary modes and those under 50 cm⁻¹ raised to that, which understates the entropy of what is loosely bound.", "°C": [200, 300, 400], "forward": {"rev-vdW-DF2_zero_point_change_to_the_top_eV": -0.13, "rev-vdW-DF2_prefactor_over_the_top_at_300_°C_per_s": "9.6e+12", "log10_rate_constant_per_s": {"rev-vdW-DF2": [10.7, 11.2, 11.5], "r²SCAN+rVV10": [10.1, 10.6, 11.0], "optB88-vdW": [10.8, 11.2, 11.5], "RPBE": [12.3, 12.5, 12.6], "range": [2.2, 1.9, 1.6], "range_without_RPBE": [0.7, 0.6, 0.5]}}, "backward": {"rev-vdW-DF2_zero_point_change_to_the_top_eV": -0.01, "rev-vdW-DF2_prefactor_over_the_top_at_300_°C_per_s": "1.6e+12", "log10_rate_constant_per_s": {"rev-vdW-DF2": [3.9, 5.4, 6.4], "r²SCAN+rVV10": [3.1, 4.7, 5.8], "optB88-vdW": [3.9, 5.4, 6.4], "RPBE": [2.5, 4.2, 5.4], "range": [1.4, 1.2, 1.0], "range_without_RPBE": [0.8, 0.7, 0.6]}}}, "in_rev-vdW-DF2": {"apart": {"CHNC(CH3)NCH*": "C to 1 Al and 2 Co; N to 1 Al and 1 Co (×2); C to 2 Co", "CHNC(CH3)NC*": "C to 2 Al and 2 Co; N to 1 Co; C to 1 Co", "H*": "H to 2 Co"}, "along_the_path": {"before": {"eV_against_the_top_on_the_structures_mesh": -0.04, "parting_C1–H2_Å": 1.25, "bonded": "C to 1 Al and 2 Co; H to 1 Co; N to 1 Al and 1 Co; C to 2 Co"}, "top": {"eV_against_the_top_on_the_structures_mesh": 0.0, "parting_C1–H2_Å": 1.5, "bonded": "C to 1 Al and 2 Co; H to 1 Co; N to 1 Al and 1 Co; C to 2 Co"}, "after": {"eV_against_the_top_on_the_structures_mesh": -0.62, "parting_C1–H2_Å": 3.14, "bonded": "C to 1 Al and 2 Co; H to 2 Co; N to 1 Al and 1 Co; C to 2 Co"}}, "at_the_top": {"bonds_to_the_slab_Å": {"C1–Co(s)": [1.84, 2.01], "C1–Al(s)": [2.15], "H2–Co(s)": [1.53], "N9–Al(s)": [1.95], "N9–Co(s)": [2.06], "C10–Co(s)": [1.92, 2.05]}, "own_bonds_Å": {"C1–N3": 1.34, "N3–C4": 1.32, "C4–C5": 1.49, "C4–N9": 1.4, "N9–C10": 1.41}, "bader_charge_e": -1.69, "bader_charges_e": {"C1": -0.14, "N3": -1.2, "C4": 0.96, "C5": 0.04, "N9": -1.37, "C10": -0.05}, "work_function_eV": {"clean": 5.0, "with_it": 4.22}, "d_band_centre_of_the_bonded_atoms_when_clean_eV": -0.72, "largest_move_of_a_slab_atom_Å": 0.3, "wavenumbers_cm-1": "594i 65 168 169 205 248 264 312 358 426 472 479 552 576 594 648 757 810 961 1002 1099 1205 1213 1235 1355 1408 1421 1470 1865 2928 2954 2978 3064", "structure_Å": "C1 0.00 0.00 1.20; H2 -0.25 -1.44 1.54; N3 -0.45 0.59 2.31; C4 -0.76 1.86 2.51; C5 -1.13 2.34 3.87; H6 -1.04 1.52 4.59; H7 -0.48 3.18 4.18; H8 -2.17 2.71 3.88; N9 -0.74 2.77 1.45; C10 -1.19 4.10 1.40; H11 -1.68 4.46 2.32; Al(s) -1.46 0.64 -0.24; Co(s) -0.41 -1.57 0.02; Co(s) 1.13 0.46 -0.17; Al(s) 0.50 2.81 -0.05; Co(s) -2.09 3.00 -0.08; Co(s) -0.58 5.14 -0.09"}}, "run_times": ["a search for a fragment's poses with the learned potential PET-MAD (75 atoms): 796 s on 16 vCPUs (Intel Xeon).", "a search for a step's saddles with the learned potential PET-MAD (75 atoms): 1,083 s on 16 vCPUs (AMD EPYC).", "rev-vdW-DF2 search for a saddle and its ends in our DFT code, with the learned potential PET-MAD choosing the steps, 2 runs (75 atoms): 86 to 278 s each on 16 vCPUs (AMD EPYC).", "rev-vdW-DF2 relaxation of a slab in our DFT code (64 atoms): 17 s on 16 vCPUs (AMD EPYC).", "rev-vdW-DF2 single point on a slab in our DFT code, with a search for lower electronic states, 3 runs (64 to 75 atoms): 11 to 383 s each on 16 vCPUs (AMD EPYC).", "r²SCAN+rVV10 single point on a slab in our DFT code, with a search for lower electronic states, 2 runs (64 to 75 atoms): 66 to 88 s each on 16 vCPUs (AMD EPYC).", "optB88-vdW single point on a slab in our DFT code, with a search for lower electronic states, 2 runs (64 to 75 atoms): 23 to 43 s each on 16 vCPUs (AMD EPYC).", "RPBE single point on a slab in our DFT code, with a search for lower electronic states, 2 runs (64 to 75 atoms): 18 to 25 s each on 16 vCPUs (AMD EPYC).", "searches for saddles and their ends with a learned potential, and not DFT (75 atoms): 6 s on one shared H100.", "rev-vdW-DF2 force constants of an adsorbate by finite differences in our DFT code, 2 runs (75 atoms): 375 to 883 s each on 16 vCPUs (AMD EPYC, Intel Xeon)."]}